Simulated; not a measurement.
{"formula": "MgSi2B12", "space_group": "Pnma", "property": "point defect", "of": {"defect": "As on Si's site", "site": ["Si", "4c", 0.4155, 0.25, 0.1012]}, "method": {"name": "r²SCAN supercell at one k-point, searched from several starting structures in PBEsol, corrected for its size, and set against HSE06's band edges", "program": "VASP 6.6.1, with our DFT code for the band edges and the permittivity, and pydefect 0.10.1 for the correction"}, "notes": ["Charges from +1 to −1 were calculated, in a supercell of 120 atoms whose images lie 10.4 Å apart. There, at one mean-value k-point, away from Γ, VASP relaxed twelve defect structures with PBEsol, and then, with r²SCAN, the best at each charge that the defect held. A relaxation stops, often at its first step in the second functional, once it is predicted to gain under 4 meV more in the first or 8 meV in the second, and that gain is counted. One that runs out of steps may have up to 50 meV left. The size correction (after Kumagai and Oba) uses a static permittivity of 9.2 to 11.9 by axis. Of two sites it is on the one that is lowest at a charge of +1, by 0.15 eV in PBEsol. Its other charges were started only there, and on another site its levels may differ.", "The remaining notes are on the crystal's structure and ground state.", "The gap in r²SCAN is typically 20 to 30% too narrow, by our tests."], "caution": "Some of these results are doubtful; see the notes after them.", "values": {"host_band_gap_eV": 2.64, "stable_charges": [1, 0], "transition_levels": [{"charges": "+1/0", "above_valence_band_eV": 2.55, "below_conduction_band_eV": 0.09, "kind": "shallow donor"}], "formation_energy_with_fermi_level_at_valence_band_top_eV": {"+1": -0.71, "0": 1.84}, "formation_energy_with_fermi_level_in_mid_gap_eV": 0.61, "growth_for_these_energies": {"favours_the_defect": "most", "chemical_potentials_from_elements_at_0_K_eV": {"As": -0.96, "Si": -0.15}, "in_equilibrium_with": ["solid MgB₇ from the Materials Project", "solid B₆As from the Materials Project", "solid Mg₃As₂ from the Materials Project"]}}, "structure": {"cell": {"a": 11.003, "b": 6.113, "c": 8.377}, "sites": [["Mg", "4c", 0.0709, 0.25, 0.1589], ["Si", "4c", 0.0817, 0.25, 0.8679], ["Si", "4c", 0.4155, 0.25, 0.1012], ["B", "4c", 0.1007, 0.25, 0.4454], ["B", "4c", 0.1534, 0.25, 0.6487], ["B", "4c", 0.3526, 0.25, 0.3454], ["B", "4c", 0.403, 0.25, 0.5569], ["B", "8d", 0.1693, 0.5148, 0.9668], ["B", "8d", 0.1728, 0.017, 0.5301], ["B", "8d", 0.2082, 0.5919, 0.1662], ["B", "8d", 0.213, 0.091, 0.3335]], "relaxed_in": "r²SCAN", "starting_structure": "a measured one from the Crystallography Open Database"}, "ground_state": {"method": "r²SCAN", "program": "our DFT code", "energy_above_hull_meV_per_atom": 0, "magnetic_order": "none"}, "notes_on_the_results": {"notes": ["Aligned by the mean electrostatic potential, HSE06's valence-band top lies 0.44 eV below r²SCAN's, and its conduction-band bottom 0.08 eV above r²SCAN's, whose gap is 2.11 eV with the supercell's settings. Unless it is said below, a deep level stays put while those edges move, so its depth changes by that edge's shift.", "The level (+1/0) is shallow: no deeper state of its electron was found by a search that began in PBEsol, and a hydrogen-like model with a calculated band mass of 0.69 free-electron masses binds it by roughly 0.093 eV.", "At a charge of +1, it has 4 B at 2.03 to 2.17 Å, where Si had 4 B at 1.99 to 2.16 Å.", "At a charge of −1 the extra electrons spread widely from each of the search's usual starting structures that settled in PBEsol, whose conduction band lies too low. So four distorted starting structures were relaxed again at a k-point where that band lies 0.43 eV higher. The lowest structure that kept those electrons localised was relaxed in r²SCAN at the usual k-point, and kept them there too.", "With the Fermi level at the valence-band top, the formation energy is 5.30 eV at a charge of −1. By these runs that charge is never stable, and in a larger cell the defect may not keep it.", "With the Fermi level less than 0.71 eV above the valence-band top its energy is below zero, so it would form until it had pushed the Fermi level back.", "Only the nearest neighbours are listed, so longer bonds may be left out. HSE06 often makes so wide a gap too narrow, by a few tenths of an eV or, in the widest, by over 2 eV, so levels may lie further from one edge or both than is given, and one just inside the true gap may be missed. The edges' error also passes into the formation energies of charged states, and of those with a shallow or localised carrier."], "on_the_method": {"known_error": "Twenty donors' levels were 0.15 eV from measured ones on average, but the seven deeper than 0.1 eV were 0.4 off and the worst 1.4; formation energies were 0.5 eV off for Schottky and Frenkel pairs, nearly all in halides, and a like calculation of neutral oxygen vacancies was 0.8 eV off."}}, "run_times": {"this_property": ["Our DFT code, r²SCAN single point (60 atoms, 16 k-points): 11 s on 4 vCPUs (AMD EPYC).", "Our DFT code, HSE06 single point with band energies (60 atoms, 16 k-points, bands at 4 k-points): 3.1 min on 32 vCPUs (AMD EPYC).", "Our DFT code, r²SCAN single point with band energies (60 atoms, 54 k-points, bands at 4 k-points): 25 s on 16 vCPUs (Intel Xeon).", "Our DFT code, r²SCAN DFPT Γ-point phonons, permittivity and Born charges with their ground state (60 atoms, 36 k-points, further k-points of its own for the field's response): 2.7 min on 16 vCPUs (Intel Xeon).", "pydefect, finite-size charge corrections, 12 runs: 2 to 3 s each on 4 vCPUs, summing to 30 s.", "Its runs, timed or not, include those on the perfect crystal, and any on an element, but not those behind its hull of competing phases."]}}